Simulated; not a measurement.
{"formula": "LiV(PO4)F", "space_group": "P-1", "property": "refractive index and optical absorption", "method": {"name": "r²SCAN+U by independent particles, moved to HSE06's gap, without excitons, local fields, phonons or spin–orbit coupling", "program": "dft", "known_error": "We have no test on magnets, and in our tests on 54 other crystals with direct gaps over 1.2 eV, it missed the refractive index measured below the gap by 3% on average."}, "notes": ["The onsets share the error of HSE06's gap. In our tests on seven magnetic oxides of Ti or V, HSE06's gap was 0.9 to 2.2 eV wider than the measured one.", "Coordinates of k are in the reciprocal axes of the conventional cell.", "The remaining notes are on the crystal's structure and ground state.", "In our tests on oxides, the gap in r²SCAN with a U missed measured ones by 0.5 eV on average, and was about as often too wide as too narrow.", "r²SCAN+U can choose the wrong magnetic order, or give one to a crystal that really has none."], "caution": "Some of these results are doubtful; see the notes after them.", "structure": {"cell": {"a": 5.157, "b": 5.307, "c": 7.282, "alpha": 106.8, "beta": 108.91, "gamma": 97.96}, "sites": [["Li", "2i", 0.268, 0.6173, 0.1886], ["V", "1a", 0, 0, 0], ["V", "1b", 0, 0, 0.5], ["P", "2i", 0.3217, 0.6403, 0.7648], ["O", "2i", 0.1236, 0.6623, 0.8878], ["O", "2i", 0.2487, 0.7847, 0.6096], ["O", "2i", 0.3101, 0.3405, 0.6581], ["O", "2i", 0.3685, 0.2424, 0.0782], ["F", "2i", 0.1357, 0.9297, 0.2649]], "relaxed_in": "r²SCAN+U (U = 1 eV on V)", "starting_structure": "a calculated one from the Materials Project"}, "values": {"refractive_index_at_long_wavelengths": 1.7, "electronic_permittivity": 2.88, "refractive_index_at_589_nm": 1.72, "refractive_index_at_589_nm_by_polarisation": {"at 10° from c": 1.65, "at 38° from a": 1.75, "at 42° from b": 1.76}, "birefringence_at_long_wavelengths": 0.1, "birefringence_at_589_nm": 0.111, "abbe_number": 34, "onset_of_direct_absorption_at_1_per_μm_eV": 3.24, "onset_above_band_gap_eV": 0.14, "onset_of_direct_absorption_at_10_per_μm_eV": 5.28, "direct_absorption_at_589_nm_per_μm": 0, "efficiency_of_an_ideal_solar_cell_0.5_μm_thick_by_direct_absorption_percent": 2.1}, "ground_state": {"method": "r²SCAN+U", "program": "dft", "energy_above_hull_meV_per_atom": 0, "magnetic_order": "ferromagnetic", "kind_of_order_is_decided_in_this_method": false}, "notes_on_the_results": {"notes": ["Every transition is moved up by 1.70 eV, which makes the least direct gap 3.21 eV, as in HSE06. The band gap in HSE06 is 3.10 eV, and without phonons nothing is absorbed between the two.", "The transition across r²SCAN+U's least direct gap, at the zone-boundary point k = (0.5, 0, 0), is forbidden or nearly so: its Kane energy 2|p|²/m is under 0.01 eV. No transition at that point up to 3.0 eV higher has a mean Kane energy of 1 eV.", "Some polarisation reaches 1 per μm at 3.22 eV, and at 3.49 eV all of them do, a spread of 0.27 eV. The first polarisation lies at 16° from c and the last at 51° from a, 72° apart. In between, the strongest absorption falls back to 1.8 per μm, at 3.47 eV.", "Up to 10 eV, the mean ε₂, smoothed, has peaks of 0.20 at 3.7 eV, 1.5 at 5.5 eV, 1.2 at 6.8 eV and 2.0 at 9.0 eV.", "Sunlight (AM1.5G) offers 1.3 mA/cm² above the band gap of 3.10 eV, of which a film 500 nm thick on a mirror, with no reflection at its front, absorbs 0.8 by direct transitions. With only the radiative loss of a perfect absorber with that gap, a film's efficiency would be 2.1%. That is as uncertain as the absorption near the edge.", "The shift exceeds the gap that it corrects, so the strength of the absorption near the edge is uncertain. Where that absorption is strong, the index is uncertain too, even at long wavelengths. In a magnet one shift for all transitions is crude, and those within an ion's own shell, which colour many such crystals, are missing.", "The remaining notes are on the crystal's structure and ground state.", "The magnetic order is undecided, since the lowest states are too close to rank with confidence.", "The gap depends on the order: in r²SCAN+U and on the same k-points, another state, with opposed spins and no net moment, has a gap that is 0.29 eV wider."]}, "run_times": {"this_property": ["HSE06 single point with band energies (16 atoms, 45 k-points, bands at 9 k-points, spin-polarised): 45 s on 16 vCPUs (AMD EPYC).", "r²SCAN+U single point with independent-particle optics, 2 runs (16 atoms, 240 k-points, spin-polarised): 48 s (1 k-point for the optics, 32 empty bands) and 12 min (52 empty bands) on 16 vCPUs (AMD EPYC).", "Together these used 3.7 vCPU-hours."]}}